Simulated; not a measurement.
{"formula": "Ba6Bi3P", "space_group": "P2_1/c", "property": "Bader charges", "method": {"name": "r²SCAN+rVV10, with Bader's analysis of the density", "program": "our DFT code", "known_error": "In our tests on over 100 crystals, our DFT code's and VASP's mean charges of an element differed by 0.01 e in the median, and by about 0.3 e at most, in perchlorates, where our DFT code's match a calculation with all the electrons."}, "notes": ["A Bader charge is not an oxidation state: in a salt it's usually smaller, and in an alloy it also counts how the atoms share the space.", "Our own script averages the atoms' charges, and gives any maximum of the density on a bond between two like atoms of a non-metal or metalloid to those atoms.", "The values leave out spin–orbit coupling.", "The remaining notes are on the crystal's structure and ground state.", "The ground state's two gaps alone don't show whether spin–orbit coupling has inverted the bands.", "Without spin–orbit coupling, the gap in r²SCAN+rVV10 of a compound of Pb, Bi or Po can be far wider than the real one, as it is in PbTe and Bi₂Te₃.", "With spin–orbit coupling a gap in r²SCAN+rVV10 is usually too narrow, unless the bands are inverted, so it needn't be nearer the real one than the gap without."], "values": {"mean_charges_e": {"Ba": 1.26, "Bi": -1.87, "P": -1.95}, "mean_basin_volumes_Å3": {"Ba": 35.1, "Bi": 69.1, "P": 45.6}}, "structure": {"cell": {"a": 8.452, "b": 9.137, "c": 14.662, "beta": 125.08}, "sites": [["Ba", "4e", 0.1306, 0.1784, 0.4348], ["Ba", "4e", 0.2578, 0.6986, 0.4299], ["Ba", "4e", 0.4022, 0.069, 0.2613], ["Bi", "2a", 0, 0, 0], ["Bi", "4e", 0.221, 0.0812, 0.7491], ["P", "2d", 0.5, 0, 0.5]], "relaxed_in": "r²SCAN+rVV10", "starting_structure": "a calculated one from the Alexandria database"}, "ground_state": {"method": "r²SCAN+rVV10", "program": "our DFT code", "energy_above_hull_meV_per_atom": 51, "magnetic_order": "none"}, "run_times": {"this_property": ["Our DFT code, r²SCAN+rVV10 single point with Bader charges (20 atoms, 54 k-points): 29 s on 16 vCPUs (AMD EPYC)."]}}